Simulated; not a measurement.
{"formula": "Cd5(AsO4)3Cl", "space_group": "P6_3/m", "property": "band gap under pressure", "method": {"name": "r²SCAN, from cells of slightly less and more volume with the shape and atoms relaxed, at 0 K", "program": "dft", "known_error": "In our tests of r²SCAN on nine mostly stiff crystals without moments, the gap's dE/d ln V was on average 1.0 eV from the measured one and its dE/dP 7 meV per GPa, though a soft crystal's error per GPa can be many times that."}, "notes": ["The remaining notes are on the crystal's structure and ground state.", "The gap of an oxide of Zn, Cd, In or tetravalent Sn in r²SCAN is often half the real one."], "values": {"gap_slope_with_pressure_meV_per_GPa": 66.0, "gap_slope_with_log_volume_eV": -6.12, "least_direct_gap_slope_with_log_volume_eV": -6.12, "hydrostatic_bulk_modulus_GPa": 92.8}, "structure": {"cell": {"a": 10.099, "c": 6.534}, "sites": [["Cd", "4f", "1/3", "2/3", 0.0025], ["Cd", "6h", 0.2744, 0.0337, 0.25], ["As", "6h", 0.4062, 0.3815, 0.25], ["O", "6h", 0.1599, 0.643, 0.25], ["O", "6h", 0.539, 0.1407, 0.25], ["O", "12i", 0.0825, 0.3443, 0.5463], ["Cl", "2a", 0, 0, 0.25]], "relaxed_in": "r²SCAN", "starting_structure": "a calculated one from the Materials Cloud three-dimensional crystals database, as copied in the data set Massive Atomic Diversity"}, "ground_state": {"method": "r²SCAN", "program": "dft", "energy_above_hull_meV_per_atom": 0, "band_gap_eV": 1.99, "magnetic_order": "none"}, "notes_on_the_results": {"notes": ["With 2% less and more volume (steps of 0.02 in ln V), and the shape and atoms relaxed, the pressure changes by +1.93 and −1.78 GPa, which is a bulk modulus of 92.8 GPa. Each 1% of volume changes a by 0.43% and c by 0.15%.", "The r²SCAN gap changes by +120 meV when squeezed and by −125 meV when stretched, so dE/d ln V is −6.12 eV and dE/dP is 66.0 meV per GPa.", "The gap stays direct, so the least direct gap has nearly the same slope."]}, "run_times": {"this_property": ["r²SCAN relaxation in a fixed cell, 5 runs (42 atoms, 96 k-points): from 43 s (2 steps) to 91 s (6 steps) on 16 vCPUs (Intel Xeon), summing to 5.2 min.", "r²SCAN single point with band energies, 3 runs (42 atoms, 36 k-points, bands at 31 k-points): 19 to 31 s each on 16 vCPUs (Intel Xeon), summing to 76 s.", "Together these used 1.7 vCPU-hours."]}}